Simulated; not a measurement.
{"formula": "LaAlSi", "space_group": "I4_1md", "property": "relaxed structure and formation energy", "method": {"name": "r²SCAN", "program": "dft", "known_error": "On alloys and other crystals with few anions or none in our tests, it missed measured formation enthalpies by 0.05 eV per atom and volumes by 1.5% on average. Its competing phases and elements may have used one too. Put on one zero, their energies agreed within 0.13 meV per atom in nine of ten, but about one magnetic run in fifty ended in another state."}, "notes": ["A learned potential took the relaxation's first steps, and DFT finished it. No distortion of lower symmetry was looked for, except any that an order of spins or orbitals brings, so the crystal may be unstable against one.", "The hull is built from a list of measured and predicted phases of these elements, in the same method. Most of those were relaxed by a learned potential and then loosely by DFT, which in a few left the potential's cell as it was.", "The states at the Fermi level are averaged over about 0.1 eV.", "The formation energy is relative to double hcp La, fcc Al and diamond Si.", "The relaxed crystal is itself among the listed phases, one from the Materials Project."], "structure": {"cell": {"a": 4.338, "c": 14.659}, "sites": [["La", "4a", 0, 0, 0], ["Al", "4a", 0, 0, 0.4167], ["Si", "4a", 0, 0, 0.5836]], "relaxed_in": "r²SCAN", "before_relaxation": {"source": "a calculated one from the Materials Project", "space_group": "I4_1md", "cell": {"a": 4.334, "c": 14.648}, "sites": [["La", "4a", 0, 0, 0], ["Al", "4a", 0, 0, 0.4168], ["Si", "4a", 0, 0, 0.5833]]}}, "values": {"formation_energy_eV_per_atom": -0.745, "energy_above_hull_meV_per_atom": 0, "cohesive_energy_eV_per_atom": 4.81, "band_gap_eV": 0.0, "states_at_fermi_level_per_eV_per_atom": 0.11, "unenhanced_sommerfeld_coefficient_mJ_per_K2_per_mol_of_atoms": 0.26, "density_g_per_cm3": 4.67, "volume_Å3_per_atom": 22.99, "magnetic_order": "none", "dimensions_of_bonding": 3, "is_polar": true, "nearest_neighbours_Å": {"Al–Si": 2.45, "La–Si": 3.26}, "neighbours": {"La": "6 Si (2 at 3.26 and 4 at 3.30 Å) and 6 Al (2 at 3.27 and 4 at 3.30 Å)", "Al": "3 Si (1 at 2.45 and 2 at 2.49 Å) and 6 La (2 at 3.27 and 4 at 3.30 Å)", "Si": "3 Al (1 at 2.45 and 2 at 2.49 Å) and 6 La (2 at 3.26 and 4 at 3.30 Å)"}, "lowest_mixture_of_other_formulas": [{"formula": "La3Al4Si2", "space_group": "C2/m", "share_of_atoms": 0.6, "formation_energy_eV_per_atom": -0.667, "structure_is_from": "Alexandria"}, {"formula": "La2AlSi3", "space_group": "Imm2", "share_of_atoms": 0.4, "formation_energy_eV_per_atom": -0.723, "structure_is_from": "Alexandria"}], "energy_above_that_mixture_meV_per_atom": -56}, "notes_on_the_results": {"notes": ["Learned potentials relaxed some other structures of this formula and put them higher, and DFT didn't calculate them. The nearest is in space group Cmcm, and is estimated to lie about 145 meV per atom higher.", "No lower state came from starting with parallel spins.", "It has no gap, as the valence and conduction bands overlap, by at least 0.26 eV."]}, "run_times": {"relaxation_and_ground_state": ["The learned potential PET-MAD, first guess at the structure, which DFT may not use (6 atoms): 11 s on 4 vCPUs (Intel Xeon).", "r²SCAN single point, 5 runs (6 atoms): from 7 s (243 k-points, light settings) to 13 s (800 k-points) on 4 vCPUs (Intel Xeon 6975P-C), summing to 47 s.", "r²SCAN relaxation (6 atoms, 288 k-points, 5 steps): 8 s on 4 vCPUs (Intel Xeon Gold 6455B).", "r²SCAN single point with band energies (6 atoms, 400 k-points, bands at 172 k-points): 5 s on 16 vCPUs (AMD EPYC).", "r²SCAN single point with band energies, 3 runs (6 atoms, 400 k-points): from 8 s (bands at 57 k-points) to 28 s (bands at 547 k-points) on 4 vCPUs, summing to 48 s.", "Together these used 8.9 vCPU-minutes."]}}